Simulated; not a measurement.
{"molecule": "NiBr2", "what": "The cross section and rate for the ionisation of nickel dibromide by electrons, with its polarisability, in the gas", "formula": "Br2Ni", "about": "Each species is calculated as one molecule in vacuum, in its lowest form found. Molecules are chosen to fill series, and some have never been made.", "series": ["The ions of MBr2, in the gas", "The ions of NiBrX, in the gas", "The ions of NiX2, in the gas", "The ions of NiH₂₋ₙBrₙ, in the gas", "The ions of NiCl₂₋ₙBrₙ, in the gas", "The ions of NiBr₂₋ₙ(NH2)ₙ, in the gas"], "method": {"structure": "The lowest form found of the neutral, a triplet, from starts that the learned potential OrbMol-v2 proposed. It was relaxed in ωB97X-D3(BJ), in PySCF.", "cross_section": "The binary-encounter-Bethe (BEB) model of Kim and Rudd (Phys. Rev. A 50, 3954), a formula with no fitted constant, on the binding and kinetic energies of Hartree–Fock orbitals from PySCF 2.15.1. Those are in def2-TZVP. The level with the largest share (36%) of the orbital that ωB97X-D3(BJ)'s ion lacks is moved to ωB97M-V's vertical ionisation energy, as is any that lies above that, and the others keep Hartree–Fock's energies, which are often too deep. The rates depend strongly on those levels, so they're rougher than the peak. It's the total over all the ions that a collision gives, but leaves out excitation followed by autoionisation. Orbitals of like energies are listed together. Atoms beyond Ne have that basis uncontracted, and SBKJC core potentials, after Huo and Kim (Chem. Phys. Lett. 319, 576). Ionisation from those cores is left out.", "on_G₀W₀'s_levels": "The same sum, on ωB97X-D3(BJ)'s orbitals in that basis, with their binding energies from PySCF's G₀W₀ (density-fitted, by analytic continuation), and with no level moved. Each estimates a band of the photoelectron spectrum, without spin–orbit coupling, though beyond about 20 eV a real band often breaks up into satellites. Levels that DFT puts deeper than 40 eV only keep DFT's energies, and are marked so. A level's make-up is Löwdin's, in the free atoms' orbitals. Each spin has levels of its own, which only roughly stand for the ion's multiplets.", "dipole_and_polarisability": "ωB97M-V without its VV10 term, in PySCF, with all electrons in x2c-TZVPPall and diffuse functions. The polarisability is the electronic part alone, from the dipole in small static fields."}, "checks_against_measurements": ["On 1 measured peak cross section of a transition metal's compound, BEB on Hartree–Fock's levels is off by 0.30 Å² (2.0%), but that is too few to judge. BEB on G₀W₀'s levels is off by 9.7%.", "The rates, and the cross sections away from the peak, aren't checked.", "On 23 measured first photoelectron bands of transition metals' compounds (mostly closed shells), G₀W₀ is off by a mean of 0.25 eV (2.6%) and at most 0.7 eV, which passes the limit of 5% that was set beforehand. Their deeper levels aren't checked.", "On 16 measured polarisabilities (of hydrides, halides, three metallocenes and OsO4), ωB97M-V is off by a mean of 0.31 Å³ (3.6%), which passes the limit of 6% that was set beforehand, as do its trends. It had no case like this one, so this counts as unchecked."], "vertical_ionisation_energy_eV": {"ωB97M-V": 10.72, "PBE0-D3(BJ)": 10.36, "r²SCAN-D4": 10.13, "B2GP-PLYP-D3(BJ)": 10.65, "CCSD(T)": 10.73}, "Hartree–Fock_orbitals_[binding_eV,kinetic_eV,electrons]": [[11.5, 22.6, 4], [11.8, 17.0, 4], [12.5, 20.7, 2], [13.2, 36.0, 1], [13.4, 29.8, 1], [19.4, 239.0, 2], [19.6, 210.9, 1, "moved to the ionisation energy"], [21.5, 222.7, 1], [21.6, 248.6, 2], [23.2, 249.9, 2], [27.8, 13.9, 2], [28.1, 18.8, 1], [28.3, 22.8, 1], [88.6, 125.8, 3], [95.8, 127.6, 3], [135.3, 66.3, 1], [141.3, 66.9, 1]], "BEB_cross_section_Å²": {"12 eV": 0.193, "15 eV": 2.01, "20 eV": 4.7, "30 eV": 7.86, "50 eV": 10.2, "70 eV": 10.5, "100 eV": 10.0, "200 eV": 7.89, "500 eV": 4.74, "1000 eV": 2.93}, "its_peak": {"eV": 66, "Å²": 10.5}, "BEB_rate_coefficient_for_Maxwellian_electrons_m³_per_s": {"kT = 2 eV": {"value": 2.5e-16, "with_the_methods'_highest_and_lowest_ionisation_energies": [2.5e-16, 2.6e-16]}, "kT = 3 eV": {"value": 2.4e-15, "with_the_methods'_highest_and_lowest_ionisation_energies": [2.4e-15, 2.4e-15]}, "kT = 5 eV": {"value": 1.6e-14, "with_the_methods'_highest_and_lowest_ionisation_energies": [1.6e-14, 1.6e-14]}, "kT = 10 eV": {"value": 8e-14, "with_the_methods'_highest_and_lowest_ionisation_energies": [8e-14, 8e-14]}}, "on_G₀W₀'s_levels": {"G₀W₀_levels_[binding_eV,kinetic_eV,electrons,make-up]": [[10.9, 33.9, 2, "96% Br 4p"], [11.1, 17.3, 2, "98% Br 4p"], [11.2, 49.3, 2, "82% Br 4p"], [11.5, 17.5, 2, "99% Br 4p"], [11.8, 85.3, 1, "48% Br 4p, 26% Ni 3d"], [12.1, 21.1, 2, "97% Br 4p"], [12.4, 64.9, 1, "57% Br 4p, 23% Ni 4s"], [13.2, 229.7, 2, "96% Ni 3d"], [14.5, 159.7, 1, "67% Ni 3d, 28% Br 4p"], [14.5, 245.7, 2, "100% Ni 3d"], [15.5, 187.8, 1, "77% Ni 3d"], [15.7, 237.4, 2, "97% Ni 3d"], [24.0, 14.3, 2, "99% Br 4s"], [24.2, 16.4, 2, "87% Br 4s"], [76.5, 125.5, 3, "100% Ni 3p", "DFT's"], [79.4, 126.7, 3, "100% Ni 3p", "DFT's"], [117.6, 66.0, 1, "99% Ni 3s", "DFT's"], [120.3, 66.4, 1, "99% Ni 3s", "DFT's"]], "BEB_cross_section_Å²": {"12 eV": 0.374, "15 eV": 2.21, "20 eV": 4.91, "30 eV": 8.22, "50 eV": 10.7, "70 eV": 11.2, "100 eV": 10.8, "200 eV": 8.73, "500 eV": 5.36, "1000 eV": 3.34}, "its_peak": {"eV": 70, "Å²": 11.2}, "BEB_rate_coefficient_for_Maxwellian_electrons_m³_per_s": {"kT = 2 eV": 3e-16, "kT = 3 eV": 2.6e-15, "kT = 5 eV": 1.7e-14, "kT = 10 eV": 8.4e-14}, "agreement": "Its first level, at 10.93 eV, is 2% above ωB97M-V's vertical ionisation energy without its spin–orbit shift. Its peak is 6% above that on Hartree–Fock's levels, and its rate at kT = 3 eV is 11% above theirs."}, "in_ωB97M-V": {"dipole_moment_D": 0.0, "mean_polarisability_Å³": 10.9}, "atoms_in_ωB97X-D3(BJ)_Å": "Ni 0.000 0.000 0.000; Br -1.187 -1.810 -0.398; Br 1.187 1.810 0.398", "run_times": ["ωB97X-D3(BJ) relaxations of a neutral species, with its vibrations, and its single points in four functionals and with spin–orbit coupling, and its ions at that structure, its Hartree–Fock orbitals and its dipole in small fields, in PySCF (3 atoms): 712 s on 4 vCPUs (AMD EPYC).", "ωB97X-D3(BJ) single points of a neutral and its cation, with the neutral's Hartree–Fock orbitals and G0W0 levels, in PySCF (3 atoms): 203 s on 4 vCPUs (Intel Xeon)."]}